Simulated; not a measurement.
{"material": "amorphous SiO₂/largely crystalline HfO₂ with an oxide layer of 75% Ce and 25% Ta", "family": "dipole layers between amorphous silica and largely crystalline hafnia", "design": {"dopant": "Ce", "codopant": "Ta", "share": 25}, "added_cations_1e14_per_cm2": {"Ce": 5.44, "Ta": 1.81}, "method": "Learned potentials made this structure. NEP89 quenched the two films, and PET-MAD relaxed them, and then, with every mass set to 25 u, melted the middle of the stack at 5000 K, held it at 3200 K for 4.5 ps, cooled it to 1400 K in 9 ps and then to 100 K, and relaxed it. r²SCAN at 500 eV (PAW, Γ point, dipole correction) then relaxed it for up to 12 steps, towards 0.12 eV/Å. Atoms tagged 0 stayed where the potentials put them, and those tagged 2 moved as one body. The undoped stacks' and crystalline oxides' values were calculated beforehand in the DFT code, with the same PAW files. A threshold shift is the vacuum step of a blank, which is the same stack with a layer of HfO₂, less this stack's.", "check_against_measurements": "This method missed its check: for six elements, differences between mean shifts were 0.32 V off, where 0.25 was allowed and predicting no change gives 0.44. That supports a large change's direction, and not its size. The other quantities are unchecked. No measured shift was compared for Ce.", "limits": "There is no silicon channel, gate metal or fixed charge, and the layer was put at the interface by hand. The potentials have no explicit long-range electrostatics. PET-MAD's energies favour large dipoles more than r²SCAN's do, so it probably exaggerates differences between layers. The slab's free faces can set its gap. The melt's height is fixed by an assumed volume for each oxide, which the added thickness mostly repeats.", "note": "This is one small glass. Its step scatters from glass to glass by 0.6 to 1.2 V, depending on the layer, so only the mean of many is a prediction. A state's shares are as the DFT code divides it among the atoms, and another division would give other shares.", "zero_of_the_shifts": "The blank only adds HfO₂ to HfO₂, which should shift nothing, yet its vacuum step lies 0.26 ± 0.05 V from that of the stack with no layer, for an unknown cause. So the zero of these shifts is unsure by about that much, and those from the blank were mostly more negative than the measured ones.", "threshold_shift_of_all_cells_V": {"mean": -0.373, "standard_error": 0.055, "cells": 120, "mean_from_the_stack_with_no_layer": -0.098}, "r2SCAN": {"vacuum_step_hafnia_less_silica_eV": -1.639, "slab_gap_eV": 1.699, "highest_filled_state_shares": {"O": 0.92, "Si": 0.0, "Hf": 0.03, "Ce": 0.05, "Ta": 0.0}, "lowest_empty_state_shares": {"O": 0.04, "Si": 0.0, "Hf": 0.0, "Ce": 0.95, "Ta": 0.0}, "threshold_shift_V": -0.021, "largest_force_left_eV_per_angstrom": 0.091, "dopants": {"Ce": {"effective_coordination_number": 5.77, "oxygen_bond_angstrom": 2.267, "share_of_its_oxygens_on_Si": 0.19, "share_of_its_oxygens_on_Hf": 0.69}, "Ta": {"effective_coordination_number": 4.64, "oxygen_bond_angstrom": 1.919, "share_of_its_oxygens_on_Si": 0.3, "share_of_its_oxygens_on_Hf": 0.5}}, "Si_O_Si_bridges": 44, "oxygens_on_one_Si": 8, "O_O_bonds": 0}, "structure_from_the_learned_potentials": {"cell_angstrom": [10.5, 10.5, 29.0], "elements": "O O O O O O Si O O O O Si O Si O O O O O O Si Si O O O Si O O Si Si O O Si O O O Si Si O O O Si O Si O Si O O O O O Si Si Si O O Si Si O Si O Si O Si O O O Si O O O Si O Hf Hf O O Hf O Hf Hf O O Hf O O Hf O O O O O Hf Hf Hf O O O O O O Hf O Hf O O O Hf O Hf O Hf Hf Hf O O Hf O O O O O O Hf O O O O O O O O Hf O O O Hf Hf O O Hf Hf O O O O O Ce Ta Ce O Ta O O O O Ce O O O O O O Ce Ce O O Ce O", "tags": "0111001010010010101010111001010000101100101101000110011100100100110111011222112211222222211111112221222212221112211111212111122211211221212221111111111111111111111111111", "positions_angstrom": [[5.513, 0.102, 5.322], [9.482, 0.691, 9.551], [7.487, 5.111, 11.047], [6.277, 7.096, 10.036], [1.048, 9.253, 6.086], [4.401, 6.578, 8.211], [4.37, 3.692, 9.473], [0.268, 1.223, 5.281], [6.078, 10.296, 12.435], [9.171, 1.807, 7.267], [7.974, 6.078, 5.153], [6.88, 1.182, 12.74], [6.774, 4.021, 6.132], [9.333, 6.546, 7.895], [8.751, 9.762, 11.579], [2.059, 8.61, 8.4], [10.158, 5.673, 11.74], [5.366, 3.629, 8.213], [9.29, 6.511, 9.494], [2.837, 3.448, 8.773], [5.113, 7.689, 9.125], [8.251, 4.642, 5.932], [1.742, 4.77, 10.71], [8.232, 7.334, 11.85], [3.849, 3.943, 12.848], [6.03, 10.327, 8.336], [4.247, 4.987, 6.168], [6.805, 0.041, 9.738], [10.263, 1.562, 8.42], [2.429, 8.621, 9.966], [8.074, 7.434, 7.34], [4.642, 2.486, 5.914], [9.298, 1.867, 5.647], [9.106, 3.44, 5.21], [6.024, 1.736, 16.072], [2.879, 0.58, 5.821], [8.754, 8.59, 12.707], [1.234, 6.065, 11.589], [4.71, 0.629, 7.796], [7.489, 8.835, 5.226], [7.492, 3.178, 19.009], [4.408, 0.924, 6.206], [1.517, 7.519, 10.784], [2.196, 0.729, 11.683], [7.22, 0.104, 7.283], [4.397, 2.558, 12.229], [5.75, 8.758, 8.099], [9.016, 5.047, 7.321], [2.831, 7.26, 6.265], [1.653, 2.111, 10.995], [2.32, 10.148, 10.472], [1.318, 0.357, 6.202], [1.547, 7.996, 6.992], [1.609, 3.339, 9.904], [1.866, 6.466, 13.049], [1.371, 10.344, 12.776], [7.268, 7.373, 5.907], [4.265, 6.544, 6.589], [3.528, 8.535, 13.203], [5.257, 3.793, 6.6], [1.049, 0.831, 7.739], [6.009, 5.865, 11.078], [5.643, 7.14, 5.946], [7.098, 10.354, 5.671], [3.492, 1.231, 12.526], [4.003, 8.282, 10.135], [0.276, 7.023, 7.275], [8.219, 0.38, 10.524], [4.821, 4.988, 10.376], [0.268, 2.99, 9.056], [8.124, 0.929, 5.009], [8.792, 6.106, 10.99], [6.333, 8.232, 17.448], [0.412, 1.796, 23.56], [0.413, 7.05, 23.558], [5.666, 2.949, 23.982], [8.644, 7.143, 19.779], [0.176, 8.783, 16.772], [9.167, 8.2, 23.983], [9.164, 9.636, 22.454], [0.285, 10.483, 19.769], [0.351, 8.552, 18.808], [2.158, 8.198, 23.984], [7.412, 7.052, 23.563], [7.412, 0.546, 21.974], [3.912, 0.546, 21.972], [2.163, 4.385, 22.462], [5.663, 8.2, 23.991], [9.163, 5.758, 23.932], [5.618, 4.516, 20.39], [5.847, 9.73, 20.301], [2.192, 10.106, 20.338], [4.007, 0.066, 19.479], [4.082, 3.416, 19.518], [7.376, 1.366, 19.882], [3.096, 1.81, 18.728], [7.416, 3.272, 22.167], [3.913, 5.798, 21.976], [0.416, 5.789, 21.979], [3.524, 5.387, 18.769], [0.414, 3.263, 22.169], [3.912, 7.048, 23.563], [5.66, 0.508, 23.928], [2.162, 9.633, 22.453], [8.853, 2.209, 16.377], [0.413, 8.513, 22.16], [2.166, 5.756, 23.933], [5.664, 4.389, 22.457], [4.859, 3.423, 17.641], [3.97, 6.859, 19.969], [5.524, 6.496, 12.504], [5.662, 9.637, 22.459], [9.167, 4.387, 22.46], [7.282, 8.621, 19.274], [0.398, 6.813, 16.369], [6.078, 7.048, 19.861], [0.321, 3.545, 19.583], [5.498, 7.296, 15.087], [2.161, 2.945, 23.99], [3.183, 4.28, 15.599], [3.913, 3.271, 22.172], [3.917, 8.472, 18.765], [4.152, 10.474, 17.406], [4.522, 8.543, 16.694], [0.654, 3.197, 17.623], [9.162, 0.506, 23.927], [3.914, 8.52, 22.174], [0.412, 0.539, 21.975], [2.151, 3.775, 20.383], [9.234, 4.556, 20.401], [7.412, 5.799, 21.979], [8.975, 9.751, 20.356], [5.517, 8.718, 13.472], [9.163, 2.948, 23.987], [5.661, 5.758, 23.931], [7.815, 0.985, 14.031], [7.413, 1.802, 23.556], [0.241, 6.953, 20.078], [7.412, 8.52, 22.172], [2.162, 0.503, 23.925], [3.912, 1.798, 23.558], [7.413, 5.39, 19.759], [0.585, 5.502, 18.856], [5.312, 9.771, 15.163], [2.124, 7.265, 20.537], [9.805, 1.777, 19.747], [7.48, 0.148, 18.344], [7.5, 6.829, 15.917], [0.205, 1.606, 16.519], [1.926, 5.515, 17.001], [6.645, 4.946, 15.269], [1.652, 8.597, 13.524], [4.537, 2.523, 10.59], [0.728, 0.298, 17.806], [8.71, 8.481, 16.796], [7.801, 1.627, 11.463], [7.021, 3.469, 16.858], [5.374, 1.728, 19.919], [1.693, 8.966, 15.3], [7.531, 5.557, 17.733], [3.296, 6.961, 16.256], [7.678, 8.613, 13.964], [9.915, 10.464, 15.709], [3.818, 1.901, 16.457], [4.182, 5.539, 14.239], [5.811, 2.366, 12.986], [1.736, 1.756, 15.513], [7.63, 0.089, 15.892], [10.225, 8.301, 13.302]]}, "structure_after_r2SCAN": {"cell_angstrom": [10.5, 10.5, 29.0], "elements": "O O O O O O Si O O O O Si O Si O O O O O O Si Si O O O Si O O Si Si O O Si O O O Si Si O O O Si O Si O Si O O O O O Si Si Si O O Si Si O Si O Si O Si O O O Si O O O Si O Hf Hf O O Hf O Hf Hf O O Hf O O Hf O O O O O Hf Hf Hf O O O O O O Hf O Hf O O O Hf O Hf O Hf Hf Hf O O Hf O O O O O O Hf O O O O O O O O Hf O O O Hf Hf O O Hf Hf O O O O O Ce Ta Ce O Ta O O O O Ce O O O O O O Ce Ce O O Ce O", "tags": "0111001010010010101010111001010000101100101101000110011100100100110111011222112211222222211111112221222212221112211111212111122211211221212221111111111111111111111111111", "positions_angstrom": [[5.513, 0.102, 5.322], [9.496, 0.688, 9.557], [7.471, 5.09, 11.045], [6.274, 7.054, 9.984], [1.048, 9.253, 6.086], [4.401, 6.578, 8.211], [4.357, 3.646, 9.453], [0.268, 1.223, 5.281], [5.963, 10.285, 12.284], [9.171, 1.807, 7.267], [7.974, 6.078, 5.153], [6.767, 1.164, 12.628], [6.774, 4.021, 6.132], [9.333, 6.546, 7.895], [8.724, 9.789, 11.594], [2.059, 8.61, 8.4], [10.114, 5.651, 11.747], [5.366, 3.629, 8.213], [9.296, 6.501, 9.491], [2.837, 3.448, 8.773], [5.105, 7.692, 9.112], [8.251, 4.642, 5.932], [1.693, 4.761, 10.677], [8.207, 7.347, 11.779], [3.665, 3.866, 12.701], [6.03, 10.327, 8.336], [4.247, 4.987, 6.168], [6.818, 0.016, 9.725], [10.263, 1.562, 8.42], [2.413, 8.598, 9.967], [8.074, 7.434, 7.34], [4.642, 2.486, 5.914], [9.298, 1.867, 5.647], [9.106, 3.44, 5.21], [5.646, 1.63, 15.776], [2.879, 0.58, 5.821], [8.673, 8.589, 12.677], [1.188, 6.045, 11.557], [4.71, 0.629, 7.796], [7.489, 8.835, 5.226], [7.126, 3.027, 18.763], [4.408, 0.924, 6.206], [1.477, 7.496, 10.76], [2.101, 0.691, 11.677], [7.22, 0.104, 7.283], [4.293, 2.497, 12.146], [5.75, 8.758, 8.099], [9.016, 5.047, 7.321], [2.831, 7.26, 6.265], [1.61, 2.086, 10.972], [2.275, 10.117, 10.475], [1.318, 0.357, 6.202], [1.547, 7.996, 6.992], [1.594, 3.325, 9.886], [1.804, 6.437, 13.024], [1.237, 10.317, 12.752], [7.268, 7.373, 5.907], [4.265, 6.544, 6.589], [3.367, 8.576, 13.002], [5.257, 3.793, 6.6], [1.049, 0.831, 7.739], [5.99, 5.83, 11.024], [5.643, 7.14, 5.946], [7.098, 10.354, 5.671], [3.408, 1.175, 12.518], [3.998, 8.269, 10.143], [0.276, 7.023, 7.275], [8.217, 0.389, 10.504], [4.811, 4.923, 10.372], [0.254, 2.998, 9.035], [8.124, 0.929, 5.009], [8.769, 6.089, 10.968], [5.972, 8.077, 17.171], [0.04, 1.609, 23.259], [0.04, 6.864, 23.257], [5.292, 2.762, 23.681], [8.29, 6.971, 19.52], [-0.127, 8.652, 16.558], [8.794, 8.013, 23.682], [8.791, 9.449, 22.154], [-0.072, 10.316, 19.498], [0.002, 8.388, 18.564], [1.785, 8.011, 23.684], [7.04, 6.865, 23.262], [7.039, 0.36, 21.673], [3.539, 0.359, 21.671], [1.79, 4.198, 22.161], [5.29, 8.013, 23.69], [8.79, 5.571, 23.631], [5.236, 4.359, 20.093], [5.471, 9.534, 19.996], [1.839, 9.926, 20.039], [3.655, -0.12, 19.174], [3.721, 3.228, 19.249], [7.022, 1.204, 19.615], [2.749, 1.631, 18.427], [7.043, 3.086, 21.866], [3.54, 5.611, 21.676], [0.043, 5.602, 21.678], [3.134, 5.189, 18.466], [0.042, 3.076, 21.868], [3.539, 6.862, 23.262], [5.287, 0.322, 23.628], [1.789, 9.446, 22.152], [8.525, 2.076, 16.202], [0.04, 8.326, 21.859], [1.793, 5.569, 23.632], [5.292, 4.202, 22.156], [4.543, 3.251, 17.401], [3.606, 6.654, 19.663], [5.458, 6.504, 12.407], [5.29, 9.45, 22.158], [8.794, 4.2, 22.16], [6.944, 8.446, 18.999], [0.148, 6.733, 16.063], [5.721, 6.87, 19.538], [-0.042, 3.385, 19.28], [5.245, 7.252, 14.846], [1.788, 2.758, 23.689], [2.886, 4.027, 15.429], [3.54, 3.084, 21.871], [3.525, 8.251, 18.417], [3.888, 10.317, 17.13], [4.148, 8.393, 16.394], [0.38, 3.035, 17.341], [8.789, 0.319, 23.626], [3.541, 8.333, 21.873], [0.039, 0.352, 21.674], [1.777, 3.595, 20.083], [8.884, 4.401, 20.105], [7.039, 5.612, 21.678], [8.586, 9.603, 20.05], [5.357, 8.642, 13.202], [8.79, 2.761, 23.686], [5.288, 5.571, 23.63], [7.656, 0.935, 13.936], [7.04, 1.616, 23.255], [-0.123, 6.748, 19.791], [7.039, 8.333, 21.871], [1.789, 0.317, 23.624], [3.539, 1.612, 23.257], [7.051, 5.214, 19.485], [0.215, 5.332, 18.523], [5.145, 9.649, 14.935], [1.767, 7.063, 20.232], [9.451, 1.615, 19.44], [7.096, 0.018, 18.053], [7.186, 6.734, 15.728], [-0.15, 1.432, 16.256], [1.575, 5.28, 16.685], [6.162, 4.865, 15.063], [1.548, 8.57, 13.504], [4.492, 2.432, 10.523], [0.43, 0.16, 17.564], [8.385, 8.312, 16.695], [7.747, 1.642, 11.409], [6.663, 3.307, 16.606], [5.016, 1.545, 19.638], [1.683, 8.927, 15.306], [7.235, 5.389, 17.454], [3.064, 6.67, 15.914], [7.517, 8.574, 13.861], [9.593, 10.271, 15.499], [3.451, 1.77, 16.183], [4.058, 5.394, 14.156], [5.721, 2.37, 12.883], [1.341, 1.639, 15.212], [7.234, -0.082, 15.708], [10.121, 8.271, 13.325]]}, "run_times": ["melt and quench of 2 cells with the learned potential PET-MAD, 64 runs (169 atoms): 2,068 to 5,326 s each on 4 vCPUs (AMD EPYC, Intel Xeon).", "r²SCAN relaxation, 127 runs (169 atoms): 461 to 5,617 s each on 16 vCPUs (AMD EPYC, Intel Xeon).", "HSE06 single point, 4 runs (169 atoms): 771 to 1,297 s each on 16 vCPUs (AMD EPYC, Intel Xeon)."]}